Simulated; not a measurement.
{"formula": "Ag2Mo2O5(SeO3)2", "space_group": "C2/c", "property": "electric field gradients and quadrupole couplings", "method": {"name": "r²SCAN", "program": "dft", "known_error": "In our tests on 74 crystals, 83 quadrupole couplings of various elements lay typically 10% from the measured ones, and within 25% four times in five, though small ones can be far off."}, "notes": ["The gradients are for atoms at rest. Vzz is the tensor's principal value of largest size. A coupling is the size of eQVzz/h, for the isotope's tabulated quadrupole moment Q (Stone, IAEA, INDC(NDS)-0833, 2021). A site's number counts its element's sites in the structure's order.", "The remaining notes are on the crystal's structure and ground state.", "r²SCAN puts Cu's and Ag's filled d levels too high, so such a compound's gap is typically 0.8 to 1.5 eV too narrow, and can close."], "caution": "Some of these results are doubtful; see the notes after them.", "values": {"sites": {"Ag1": {"Vzz_1e21_V_per_m2": 9.59, "asymmetry": 0.43}, "Ag2": {"Vzz_1e21_V_per_m2": 2.56, "asymmetry": 0.93}, "Mo": {"Vzz_1e21_V_per_m2": -7.25, "asymmetry": 0.53, "isotope": "95Mo", "quadrupole_coupling_size_MHz": 3.86, "highest_NQR_line_MHz": 1.1}, "Se": {"Vzz_1e21_V_per_m2": -35.8, "asymmetry": 0.12}, "O1": {"Vzz_1e21_V_per_m2": 5.43, "asymmetry": 0.35, "Vzz_axis": "along a", "isotope": "17O", "quadrupole_coupling_size_MHz": 3.36, "highest_NQR_line_MHz": 0.985}, "O2": {"Vzz_1e21_V_per_m2": 3.62, "asymmetry": 0.44, "Vzz_axis": "at 83° to its shortest bond (to Mo)", "isotope": "17O", "quadrupole_coupling_size_MHz": 2.24, "highest_NQR_line_MHz": 0.65}, "O3": {"Vzz_1e21_V_per_m2": 4.73, "asymmetry": 0.64, "Vzz_axis": "at 74° to its shortest bond (to Mo)", "isotope": "17O", "quadrupole_coupling_size_MHz": 2.93, "highest_NQR_line_MHz": 0.822}, "O4": {"Vzz_1e21_V_per_m2": 14.1, "asymmetry": 0.17, "Vzz_axis": "towards a neighbouring Se", "isotope": "17O", "quadrupole_coupling_size_MHz": 8.73, "highest_NQR_line_MHz": 2.6}, "O5": {"Vzz_1e21_V_per_m2": 13.7, "asymmetry": 0.24, "Vzz_axis": "towards a neighbouring Se", "isotope": "17O", "quadrupole_coupling_size_MHz": 8.48, "highest_NQR_line_MHz": 2.51}, "O6": {"Vzz_1e21_V_per_m2": 13.1, "asymmetry": 0.57, "Vzz_axis": "towards a neighbouring Se", "isotope": "17O", "quadrupole_coupling_size_MHz": 8.13, "highest_NQR_line_MHz": 2.31}}}, "structure": {"cell": {"a": 16.658, "b": 6.52, "c": 9.452, "beta": 115.01}, "sites": [["Ag", "4c", 0.25, 0.25, 0], ["Ag", "4e", 0, 0.7192, 0.25], ["Mo", "8f", 0.102, 0.2173, 0.2252], ["Se", "8f", 0.167, 0.2543, 0.6102], ["O", "4e", 0, 0.1255, 0.25], ["O", "8f", 0.0575, 0.2638, 0.0289], ["O", "8f", 0.1095, 0.4586, 0.3066], ["O", "8f", 0.1224, 0.1036, 0.7059], ["O", "8f", 0.1776, 0.0984, 0.4758], ["O", "8f", 0.227, 0.2384, 0.2369]], "relaxed_in": "r²SCAN", "starting_structure": "a guess, made by putting other elements into another crystal's structure, and relaxing or resizing it with learned potentials"}, "ground_state": {"method": "r²SCAN", "program": "dft", "energy_above_hull_meV_per_atom": 0, "magnetic_order": "none"}, "notes_on_the_results": {"notes": ["By Löwdin's projections, O4's p orbital along the axis of Vzz holds 1.40 electrons, and the two across it 1.79 each on average; O5's p orbital along the axis of Vzz holds 1.40 electrons, and the two across it 1.78 each on average; O6's p orbital along the axis of Vzz holds 1.41 electrons, and the two across it 1.78 each on average. These counts move charge from anions to cations, so they compare only between sites with like neighbours, and to about 0.03 electron. In our tests such counts followed large changes of a gradient, but not always those of about 10%.", "Where the asymmetry is near 1, Vzz's sign and axis say little."]}, "run_times": {"this_property": ["r²SCAN single point with electric field gradients (34 atoms, 100 k-points): 11 s on 16 vCPUs (AMD EPYC).", "r²SCAN single point (34 atoms, 100 k-points): 44 s on 16 vCPUs (Intel Xeon).", "Together these used 15 vCPU-minutes."]}}